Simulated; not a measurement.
{"series": "RuHCl3*, on the clean faces of conductors", "what_changes": "the face", "about": "These values are gathered from the members' own records, and the series may have further members that aren't given here. A pair of members is compared in the methods that have both. The methods disagree on it if two put it in opposite orders, each by more than any stated margin, and it's otherwise too close to tell if one is within that margin. Signs are counted likewise. A percentage is null where the mean size is within the margin. Agreement between methods doesn't show that they're right.", "quantities": [{"quantity": "the energy of Ru(solid) + 3 HCl(g) → RuHCl3* + H2(g), in eV", "methods_and_checks": ["Plane-wave PAW DFT. rev-vdW-DF2 made the structures and vibrations, from starts that learned potentials proposed, and r²SCAN+rVV10, optB88-vdW and RPBE are single points on those structures. optB88-vdW is close kin to rev-vdW-DF2, so their agreement shows little, and RPBE has no dispersion, so it binds large fragments too weakly. A star marks what is adsorbed. Each fragment is alone in its cell on a clean face, where a film that grows is crowded and rough. Energies are electronic, with no zero-point energy unless they say so. Against 9 binding energies of H, O and small molecules on Ru, Rh and Ir, derived from measurements, the mean absolute error was 0.33 eV (29% of the mean size) in rev-vdW-DF2, 0.49 (43%) in r²SCAN+rVV10, 0.33 (29%) in optB88-vdW and 0.29 (25%) in RPBE. In rev-vdW-DF2, all of them were too strong. RPBE's error is mostly that of NH₃ and two alkanes, which it binds too weakly or not at all. In rev-vdW-DF2, 7 differences between them of over 0.2 eV (0.61 on average) were 25% off, and 100% had the right sign. So rev-vdW-DF2 missed our pass mark (0.2 eV and 25%, with differences under 50% off and 85% right in sign). Trends between faces are barely tested. No measured case had a halogen, a precursor or a large ligand, or was on Mo or a compound. In all 26 whole reactions that were checked against tabulated enthalpies (of metal halides, carbonyls and RuO₄), all four methods put the way from the gaseous precursor to the film too far uphill, by a mean 1.6 to 1.9 eV a molecule (47% to 57% of the mean size). Their spread doesn't show this error, and how it's shared among the steps is unknown."], "members": [{"member": "RuAl(100)", "rev-vdW-DF2": -4.19, "r²SCAN+rVV10": -4.46, "optB88-vdW": -4.51, "RPBE": -3.38}, {"member": "RuAl(110)", "rev-vdW-DF2": -3.06, "r²SCAN+rVV10": -3.44, "optB88-vdW": -3.22, "RPBE": -1.73}], "agreement": {"margin": 0.05, "all methods but RPBE": {"on_each_member's_sign": {"agree": 2, "disagree": 0}, "on_each_pair's_order": {"agree": 1, "disagree": 0}}, "all methods": {"on_each_member's_sign": {"agree": 2, "disagree": 0}, "on_each_pair's_order": {"agree": 1, "disagree": 0}}, "r²SCAN+rVV10 against rev-vdW-DF2": {"on_each_member's_sign": {"agree": 2, "disagree": 0}, "on_each_pair's_order": {"agree": 1, "disagree": 0}, "mean_difference": -0.325, "mean_absolute_difference_as_percent_of_the_mean_size": 9.0, "mean_absolute_difference_in_changes_between_members_as_percent_of_their_mean_size": 9.7}, "optB88-vdW against rev-vdW-DF2": {"on_each_member's_sign": {"agree": 2, "disagree": 0}, "on_each_pair's_order": {"agree": 1, "disagree": 0}, "mean_difference": -0.24, "mean_absolute_difference_as_percent_of_the_mean_size": 6.6, "mean_absolute_difference_in_changes_between_members_as_percent_of_their_mean_size": 14.2}, "RPBE against rev-vdW-DF2": {"on_each_member's_sign": {"agree": 2, "disagree": 0}, "on_each_pair's_order": {"agree": 1, "disagree": 0}, "mean_difference": 1.07, "mean_absolute_difference_as_percent_of_the_mean_size": 29.5, "mean_absolute_difference_in_changes_between_members_as_percent_of_their_mean_size": 46.0}}}]}